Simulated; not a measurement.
{"reaction": "GeCl3(OH) → GeCl3 + OH", "what": "Loss of OH from trichloro(hydroxy)germane as a radical, in the gas", "ligands": {"OH": "hydroxo"}, "about": "Each species is calculated as one uncharged molecule in vacuum, in its lowest form found, whatever its form in a real solid, liquid or vapour. Molecules are chosen to fill series, and some have never been made.", "series": ["Loss of OH from MCl3(OH) as a radical, in the gas", "Loss of X from GeCl3X as a radical, in the gas", "Loss of OH from Ge(OH)Z3 as a radical, in the gas", "Loss of OH from Ge(OH)ₙCl₄₋ₙ as a radical, in the gas"], "method": {"program": "Our DFT code, in Gaussian basis sets, with all electrons and scalar relativity (X2C).", "structures": "Shapes, conformers and spins were searched with the learned potential OrbMol-v2. The lowest few of each spin were then relaxed in PBE0-D3(BJ), which also gave the harmonic vibrations. That used x2c-TZVPPall on C and H, and the energies' basis on other atoms.", "energies": "Single points on those structures, each with a search for lower electronic states, in x2c-TZVPPall (quadruple zeta from K on) with added diffuse functions, and with no counterpoise correction. Open shells are unrestricted, and so is a singlet where that lowers it. Each species has the spin that is lowest in ωB97M-V, which is the main method. ωB97M(2) is a double hybrid.", "CCSD(T)": "On restricted Hartree–Fock orbitals, in x2c-TZVPPall, plus MP2's change on going to x2c-QZVPPall with added diffuse functions. Hf to Hg instead have cc-pwCVTZ-PP and cc-pwCVQZ-PP, with core potentials. The valence is correlated, with any shells just under it, and the rest is frozen. It isn't extrapolated to a complete basis.", "ωB97M-V in PySCF": "A repeat in a second code, PySCF, on the same structures, in def2-TZVPPD, which has core potentials beyond Kr and otherwise no relativity.", "thermal_terms": "An ideal gas at 1 bar, of rigid rotors with PBE0-D3(BJ)'s unscaled harmonic vibrations. The entropy of modes under about 100 cm⁻¹ is damped by Grimme's formula. Only one conformer counts, so entropies and free energies of floppy molecules are rough. All the methods share these terms, and the spin–orbit shift.", "charges_and_bond_orders": "Intrinsic charges and spin populations come from our DFT code's own form of intrinsic atomic orbitals, and bond orders are Wiberg–Mayer indices in similar orbitals.", "spin_orbit_coupling": "Only degenerate radicals' first-order lowering is counted, from their PBE0 orbitals, or for a free atom from our DFT code's built-in PBE atom."}, "check_against_measurements": "This reaction counts as unchecked, as the check had too few cases like it. On 36 measured main-group bond enthalpies (nearly all to H, halogens or alkyls, and none of them to Ga or In), ωB97M-V is off by a mean of 10 kJ/mol (3.1%), and passes the marks that were set beforehand.", "check_of_the_search": "Of 139 random reactions that were searched again, with 2.5 times the effort and other random starts, 0 of 263 species and 2 of 32 saddles came out over 4 kJ/mol lower. The largest fall in a barrier was 41 kJ/mol (13%). The reaction enthalpies moved by a mean of 0.1 kJ/mol (0.04%). That leaves out 1 whose repeat hadn't ended.", "products_less_reactants": {"enthalpy_at_298_K_kJ_per_mol": {"ωB97M-V": 402.5, "PBE0-D3(BJ)": 389.9, "r²SCAN-D4": 388.0, "ωB97M(2)": 416.6, "CCSD(T)": 415.7, "ωB97M-V in PySCF": 414.9}, "agreement": "The 6 values agree on its sign. They span 29 kJ/mol, or 7% of ωB97M-V's.", "its_parts_kJ_per_mol": {"ωB97M-V electronic energy": 413.6, "spin–orbit shift": -0.8, "PBE0-D3(BJ) zero-point energy": -14.8, "heating to 298 K": 4.5}, "PBE0-D3(BJ)_entropy_at_298_K_J_per_mol_K": 149, "ωB97M-V_Gibbs_energy_at_1_bar_kJ_per_mol": {"298 K": 358, "500 K": 328, "700 K": 297}, "D3(BJ)_dispersion's_part_of_PBE0's_value_kJ_per_mol": 4.5}, "the_broken_bond_in_PBE0-D3(BJ)": {"ligand": "OH", "distances_Å": {"Ge–O": 1.742}, "bond_order": 0.82, "relaxed_force_constant_N_per_m": 434, "ligand's_intrinsic_charge_e": -0.38, "ligand's_Bader_charge_e": -0.58, "electronic_energy_to_part_the_unrelaxed_fragments_kJ_per_mol": 403, "their_relaxation_afterwards_kJ_per_mol": {"the rest": -3, "the ligand": 0}}, "ceilings_on_the_rate": {"method": "A rough ceiling, as no path was searched: the equilibrium constant, times the rate at which the two products would rejoin if every collision of hard spheres 5 Å across did so, and at most kT/h. A barrier to rejoining, a change of spin or the need to line up makes the real rate lower, perhaps by powers of ten. It's the forward rate alone, in the high-pressure limit, so a small molecule at a reactor's pressure can be far slower, and a surface far faster. The rates aren't checked against measurements, and an error of 10 kJ/mol changes one 8-fold at 300 °C. The methods share their entropies, whose error can be tenfold too, and isn't in the spread.", "200 °C": {"log10_of_the_rate_per_s": {"ωB97M-V": -26.6, "PBE0-D3(BJ)": -25.2, "r²SCAN-D4": -25.0, "ωB97M(2)": -28.2, "CCSD(T)": -28.1}, "spread_across_methods_in_powers_of_ten": 3.2, "in_ωB97M-V": {"set_by": "the products' parting", "ΔH_kJ_per_mol": 402, "log10_of_the_prefactor_of_exp(−ΔH/RT)_per_s": 17.8}}, "300 °C": {"log10_of_the_rate_per_s": {"ωB97M-V": -18.9, "PBE0-D3(BJ)": -17.8, "r²SCAN-D4": -17.6, "ωB97M(2)": -20.2, "CCSD(T)": -20.1}, "spread_across_methods_in_powers_of_ten": 2.6, "in_ωB97M-V": {"set_by": "the products' parting", "ΔH_kJ_per_mol": 402, "log10_of_the_prefactor_of_exp(−ΔH/RT)_per_s": 17.7}}, "400 °C": {"log10_of_the_rate_per_s": {"ωB97M-V": -13.5, "PBE0-D3(BJ)": -12.5, "r²SCAN-D4": -12.4, "ωB97M(2)": -14.6, "CCSD(T)": -14.5}, "spread_across_methods_in_powers_of_ten": 2.2, "in_ωB97M-V": {"set_by": "the products' parting", "ΔH_kJ_per_mol": 401, "log10_of_the_prefactor_of_exp(−ΔH/RT)_per_s": 17.6}}}, "species": [{"species": "GeCl3(OH)", "name": "trichloro(hydroxy)germane", "formula": "HCl3GeO", "spin": "singlet", "starts_relaxed": {"by the learned potential": 24, "by DFT, until clearly higher": 3}, "in_PBE0-D3(BJ)": {"bonds_to_the_centre": [{"ligand": "Cl", "count": 1, "distances_Å": {"Ge–Cl": 2.105}, "bond_order": 0.92, "relaxed_force_constant_N_per_m": 287, "ligand's_intrinsic_charge_e": -0.26}, {"ligand": "Cl", "count": 2, "distances_Å": {"Ge–Cl": 2.121}, "bond_order": 0.88, "relaxed_force_constant_N_per_m": 264, "ligand's_intrinsic_charge_e": -0.28}, {"ligand": "OH", "count": 1, "distances_Å": {"Ge–O": 1.742}, "bond_order": 0.82, "relaxed_force_constant_N_per_m": 434, "ligand's_intrinsic_charge_e": -0.38}], "angles_degrees": {"Cl–Ge–Cl": [108, 110], "Cl–Ge–O": [106, 111]}, "centre's_charge_e": {"intrinsic": 1.21, "Bader": 2.13}, "dipole_moment_D": 1.37, "highest_filled_level_eV": -9.52, "orbital_gap_eV": 7.53, "zero_point_energy_kJ_per_mol": 47.1, "entropy_at_298_K_J_per_mol_K": 371, "strongest_harmonic_infrared_bands_[cm⁻¹,km/mol]": [[448, 104], [461, 87], [746, 97], [950, 95], [3881, 109]], "atoms_Å": "Ge 0.000 0.000 0.000; Cl 0.570 -1.865 -0.791; Cl -0.659 1.290 -1.550; Cl 1.643 0.924 0.972; O -1.287 -0.326 1.127; H -1.623 0.471 1.546"}}, {"species": "GeCl3", "name": "germanium trichloride", "formula": "Cl3Ge", "spin": "doublet", "⟨S²⟩_in_ωB97M-V": 0.754, "starts_relaxed": {"by the learned potential": 16, "by DFT, until clearly higher": 3}, "in_PBE0-D3(BJ)": {"bonds_to_the_centre": [{"ligand": "Cl", "count": 3, "distances_Å": {"Ge–Cl": 2.149}, "bond_order": 0.96, "relaxed_force_constant_N_per_m": 230, "ligand's_intrinsic_charge_e": -0.26}], "angles_degrees": {"Cl–Ge–Cl": [109]}, "centre's_charge_e": {"intrinsic": 0.78, "Bader": 1.49}, "centre's_intrinsic_spin_population": 0.59, "dipole_moment_D": 1.15, "highest_filled_level_eV": -7.64, "orbital_gap_eV": 2.95, "zero_point_energy_kJ_per_mol": 9.8, "entropy_at_298_K_J_per_mol_K": 336, "strongest_harmonic_infrared_bands_[cm⁻¹,km/mol]": [[128, 3], [162, 4], [379, 9], [418, 183]], "atoms_Å": "Ge 0.000 0.000 0.000; Cl 1.586 -1.138 -0.899; Cl 0.638 2.044 0.179; Cl -0.378 -0.783 1.965"}}, {"species": "OH", "name": "hydroxyl radical", "formula": "HO", "smiles": "[OH]", "spin": "doublet", "⟨S²⟩_in_ωB97M-V": 0.753}], "run_times": ["search over shapes, conformers and spins, with the learned potential OrbMol-v2, 3 runs (2 to 6 atoms): 14 to 21 s each on 4 vCPUs (AMD EPYC, Intel Xeon).", "PBE0-D3(BJ) relaxations and vibrations, in our DFT code, 3 runs (2 to 6 atoms): 5 to 241 s each on 4 vCPUs (AMD EPYC).", "single points in four functionals, with PBE0's charges and bond orders, in our DFT code, 3 runs (2 to 6 atoms): 8 to 81 s each on 4 vCPUs (AMD EPYC).", "CCSD(T) in a triple-zeta basis, and MP2 in a quadruple-zeta one, in our DFT code, 2 runs (4 to 6 atoms): 40 to 48 s each on 8 vCPUs (AMD EPYC).", "CCSD(T) in a triple-zeta basis, and MP2 in a quadruple-zeta one, in our DFT code (2 atoms): 3 s on 4 vCPUs (AMD EPYC).", "PBE0-D3(BJ) single points of the two unrelaxed fragments, in our DFT code (4 atoms): 7 s on 4 vCPUs (AMD EPYC)."]}